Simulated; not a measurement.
{"formula": "Cr(BF4)F", "space_group": "C2/c", "property": "band gap", "method": {"name": "HSE06, without phonons or spin–orbit coupling", "program": "dft", "known_error": "In our tests on 44 magnetic insulators of 3d metals, HSE06 missed the measured gap, mostly an edge of absorption, by 0.7 eV on average, and was usually too wide."}, "notes": ["Excitations within a partly filled d shell can absorb light far below this gap.", "The remaining notes are on the crystal's structure and ground state.", "r²SCAN+U can choose the wrong magnetic order, or give one to a crystal that really has none."], "caution": "The crystal's structure or ground state is in some doubt; see the notes after the results.", "values": {"band_gap_eV": 4.15, "gap_type": "direct", "valence_top_at": "Γ", "conduction_bottom_at": "Γ", "least_direct_gap_eV": 4.15, "sizes_of_the_largest_moments_within_atomic_spheres_μB": {"Cr": 3.11}}, "structure": {"cell": {"a": 7.384, "b": 8.145, "c": 7.166, "beta": 117.02}, "sites": [["Cr", "4a", 0, 0, 0], ["B", "4e", 0, 0.3331, 0.25], ["F", "4e", 0, 0.9099, 0.25], ["F", "8f", 0.0798, 0.23, 0.1448], ["F", "8f", 0.1552, 0.4279, 0.3953]], "relaxed_in": "r²SCAN+U (U = 1 eV on Cr)", "starting_structure": "a calculated one from the Alexandria database"}, "ground_state": {"method": "r²SCAN+U", "program": "dft", "energy_above_hull_meV_per_atom": 0, "band_gap_eV": 2.17, "magnetic_order": "ferromagnetic", "kind_of_order_is_decided_in_this_method": false}, "notes_on_the_results": {"notes": ["Both edges belong to the majority spin.", "The remaining notes are on the crystal's structure and ground state.", "The lowest calculated mixture of competing phases rests on the fitted energy of Cr, with which that metal's compounds are usually off by 0.1 eV for each of its atoms, and seldom by over 0.3. Alloys and other metal-rich compounds of Cr are left out in r²SCAN+U, and one of them might lower the mixture.", "The magnetic order is undecided, since the lowest states are too close to rank with confidence.", "The gap depends on the order: in r²SCAN+U and on the same k-points, another state, with opposed spins and no net moment, has a gap that is 0.07 eV wider."]}, "run_times": {"this_property": ["HSE06 single point with band energies (14 atoms, 45 k-points, bands at 5 k-points, spin-polarised): 33 s on 16 vCPUs (AMD EPYC)."]}}